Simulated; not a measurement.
{"formula": "C12H17OP", "space_group": "P2_1", "property": "orbital make-up of the electronic states", "method": {"name": "r²SCAN+rVV10, with Löwdin's projections of the states", "program": "our DFT code", "known_error": "In our tests on 61 crystals, our DFT code and VASP agreed within 0.05 eV on a centre and 1 point on a share nine times in ten, but another choice of orbitals often changes a share by 10 to 60% of itself, and typically moves a centre by 0.1 eV, or by 0.3 for an early metal's d and 0.7 for a metal's p."}, "notes": ["Our DFT code projects the states on free atoms' orbitals, made orthogonal by Löwdin's method, and our own script averages over energy, so counts and shares are approximate.", "A shell's centre is the mean energy of the middle 80% of its filled states, over all its element's atoms, and its marks are the means around their 10% and 90% points. Its count includes its share of the bonds, so a formally empty shell has one too.", "What a shell has below the lowest energy that is counted, as in the 2s bands of N, O and F, is left out, so its count can be short.", "Energies are from the valence-band top, and states are counted down to −12 eV. A shell may have gaps between its marks, so its centre is a mean and needn't be a level. Weight in a distant band can pull a mark far out, and the centre too.", "The shares of the highest filled and the lowest empty state are means over any states that are degenerate with them. Those within 0.3 eV can differ, since a flatter band nearby can outweigh that state.", "The rest of the states lies in shells that aren't named, such as most elements' outer s, or in no orbital, as between the atoms.", "The remaining notes are on the crystal's structure and ground state.", "In a crystal of molecules, the gap in r²SCAN+rVV10 was typically 35 to 45% narrower than by G₀W₀ in our tests."], "values": {"filled_shells": {"C 2p": {"electrons_per_atom": 3.1, "centre_eV": -4.08, "lower_mark_eV": -8.4, "upper_mark_eV": -1.1}, "H 1s": {"electrons_per_atom": 0.7, "centre_eV": -4.71, "lower_mark_eV": -9.6, "upper_mark_eV": -2.0}, "P 3p": {"electrons_per_atom": 1.9, "centre_eV": -4.33, "lower_mark_eV": -9.3, "upper_mark_eV": -2.0}, "O 2p": {"electrons_per_atom": 5.0, "centre_eV": -1.64, "lower_mark_eV": -4.4, "upper_mark_eV": -0.2}}, "shares_within_0.3_eV_of_the_valence_band_top_percent": {"O 2p": 45, "C 2p": 41, "H 1s": 8, "P 3p": 2, "the rest": 5}, "shares_within_0.3_eV_of_the_conduction_band_bottom_percent": {"C 2p": 87, "P 3p": 2, "H 1s": 2, "O 2p": 1, "the rest": 8}, "shares_of_the_highest_filled_state_percent": {"O 2p": 45, "C 2p": 39, "H 1s": 9, "P 3p": 2, "the rest": 5}, "shares_of_the_lowest_empty_state_percent": {"C 2p": 87, "H 1s": 2, "P 3p": 2, "the rest": 8}}, "structure": {"cell": {"a": 6.261, "b": 7.313, "c": 11.843, "beta": 100.49}, "sites": [["C", "2a", 0.0023, 0, 0.1368], ["C", "2a", 0.0489, 0.8759, 0.4263], ["C", "2a", 0.1394, 0.8791, 0.5425], ["C", "2a", 0.1521, 0.7805, 0.3491], ["C", "2a", 0.1525, 0.1492, 0.1953], ["C", "2a", 0.242, 0.5373, 0.8732], ["C", "2a", 0.2484, 0.2136, 0.8166], ["C", "2a", 0.3016, 0.0163, 0.8502], ["C", "2a", 0.3338, 0.7878, 0.5822], ["C", "2a", 0.3454, 0.6874, 0.3899], ["C", "2a", 0.3593, 0.3559, 0.9028], ["C", "2a", 0.4364, 0.6913, 0.5062], ["H", "2a", 0.0309, 0.9805, 0.0488], ["H", "2a", 0.0578, 0.9538, 0.6014], ["H", "2a", 0.1024, 0.4481, 0.6031], ["H", "2a", 0.1258, 0.1744, 0.2827], ["H", "2a", 0.1247, 0.2782, 0.1481], ["H", "2a", 0.2068, 0.9204, 0.7907], ["H", "2a", 0.2639, -0.0119, 0.9349], ["H", "2a", 0.2747, 0.5882, 0.7908], ["H", "2a", 0.2935, 0.6417, 0.9383], ["H", "2a", 0.2925, 0.2428, 0.7329], ["H", "2a", 0.3233, 0.1122, 0.2005], ["H", "2a", 0.342, 0.3147, 0.9897], ["H", "2a", 0.4062, 0.7923, 0.6726], ["H", "2a", 0.4209, 0.6103, 0.3295], ["H", "2a", 0.4746, -0.009, 0.8536], ["H", "2a", 0.4135, 0.1186, 0.4627], ["H", "2a", 0.533, 0.3615, 0.9013], ["P", "2a", 0.0409, 0.7679, 0.197], ["O", "2a", 0.1703, 0.6416, 0.1365]], "relaxed_in": "r²SCAN+rVV10", "starting_structure": "a measured one from the Crystallography Open Database"}, "ground_state": {"method": "r²SCAN+rVV10", "program": "our DFT code", "energy_above_hull_meV_per_atom": 91, "magnetic_order": "none"}, "notes_on_the_results": {"notes": ["The remaining notes are on the crystal's structure and ground state.", "Its volume ends 8% smaller than in the measured structure from which it began. The calculation leaves out thermal and zero-point expansion."]}, "run_times": {"this_property": ["Our DFT code, r²SCAN+rVV10 single point with density of states (62 atoms, 48 k-points, 360-point k-mesh for the density of states): 2.9 min on 16 vCPUs (AMD EPYC)."]}}